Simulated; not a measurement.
{"formula": "K3CeBr6", "space_group": "P2_1/c", "property": "orbital make-up of the electronic states", "method": {"name": "r²SCAN+U (U = 1 eV on Ce), with Löwdin's projections of the states", "program": "dft", "known_error": "We haven't tested it with a U on an f shell, and without a U another choice of orbitals often changes a share by 10 to 60% of itself, and typically moves a centre by 0.1 eV, or by 0.3 for an early metal's d and 0.7 for a metal's p."}, "notes": ["The DFT code projects the states on free atoms' orbitals, made orthogonal by Löwdin's method, and our own script averages over energy, so counts and shares are approximate.", "A shell's centre is the mean energy of the middle 80% of its filled states, over all its element's atoms, and its marks are the means around their 10% and 90% points. Its count includes its share of the bonds, so a formally empty shell has one too.", "Energies are from the valence-band top, and states are counted down to −12 eV, or −17 for K 3p, Ce 5d and Br 4p. A shell may have gaps between its marks, so its centre is a mean and needn't be a level. Weight in a distant band can pull a mark far out, and the centre too.", "The U lowers the filled states of the shell that it acts on and raises the empty ones, so these figures depend on its size.", "The shares of the highest filled and the lowest empty state are means over any states that are degenerate with them. Those within 0.3 eV can differ, since a flatter band nearby can outweigh that state.", "The rest of the states lies in shells that aren't named, such as most elements' outer s, or in no orbital, as between the atoms. Most metals' empty p shells aren't projected on, so their neighbours' counts and shares take in part of that weight.", "The d shell of Ce is wide enough to take in part of the neighbours' states, so its weight in the filled states can be too high.", "These states are calculated without spin–orbit coupling, which would split Br 4p and Ce 4f.", "The remaining notes are on the crystal's structure and ground state.", "In our tests on UO₂, CeO₂ and CeF₃, the gap in r²SCAN+U was about 1 to 3 eV too narrow (against the measured gaps in Chen and Kaltsoyannis, J. Phys. Chem. C 126, 11426, 2022; Lukens et al., Chemical Science, 2023; and Itoh et al., Journal of Luminescence, 2009).", "r²SCAN+U can choose the wrong magnetic order, or give one to a crystal that really has none."], "caution": "The crystal's structure or ground state is in some doubt; see the notes after the results.", "structure": {"cell": {"a": 7.799, "b": 8.484, "c": 13.529, "beta": 123.06}, "sites": [["K", "2a", 0, 0, 0], ["K", "4e", 0.2071, 0.0862, 0.7419], ["Ce", "2d", 0.5, 0, 0.5], ["Br", "4e", 0.1354, 0.177, 0.4395], ["Br", "4e", 0.2546, 0.7108, 0.4204], ["Br", "4e", 0.405, 0.0612, 0.2626]], "relaxed_in": "r²SCAN+U (U = 1 eV on Ce)", "starting_structure": "a calculated one from the Alexandria database"}, "values": {"filled_shells": {"K 3p": {"electrons_per_atom": 6.0, "centre_eV": -13.19, "lower_mark_eV": -13.3, "upper_mark_eV": -13.0}, "Ce 5d": {"electrons_per_atom": 1.6, "centre_eV": null, "lower_mark_eV": null, "upper_mark_eV": -2.4}, "Ce 4f": {"electrons_per_atom": 1.2, "centre_eV": -0.18, "lower_mark_eV": -1.9, "upper_mark_eV": 0.0}, "Br 4p": {"electrons_per_atom": 5.6, "centre_eV": -2.24, "lower_mark_eV": -3.0, "upper_mark_eV": -1.7}}, "shares_within_0.3_eV_of_the_valence_band_top_percent": {"Ce 4f": 100}, "shares_within_0.3_eV_of_the_conduction_band_bottom_percent": {"Ce 4f": 96, "Br 4p": 3, "the rest": 1}, "shares_of_the_highest_filled_state_percent": {"Ce 4f": 100}, "shares_of_the_lowest_empty_state_percent": {"Ce 4f": 96, "Br 4p": 2, "the rest": 1}, "other_spins_edge_below_the_valence_band_top_eV": 1.52, "other_spins_edge_above_the_conduction_band_bottom_eV": 0.86, "top_and_bottom_have_opposite_spins": false}, "ground_state": {"method": "r²SCAN+U", "program": "dft", "energy_above_hull_meV_per_atom": 20, "magnetic_order": "ferromagnetic", "kind_of_order_is_decided_in_this_method": false}, "notes_on_the_results": {"notes": ["Part of Ce 5d lies far down, among the s bands, which pull its lower mark down to −14.1 eV, and can pull its centre too, which comes out at −3.86 eV, so neither is given as a value.", "The highest energy at which K 3p holds most of the states is −13.00 eV, and the next band begins 9.75 eV above that.", "The remaining notes are on the crystal's structure and ground state.", "The magnetic order is undecided, since the lowest states are too close to rank with confidence. The spins lie 7.8 Å or more apart and hardly couple, so they would be paramagnetic at all but the lowest temperatures.", "The electrons with a U may settle in several states, and this is the lowest that a search found in this cell."]}, "run_times": {"this_property": ["r²SCAN+U single point with density of states (20 atoms, 36 k-points, 245-point k-mesh for the density of states, spin-polarised): 2.9 min on 16 vCPUs (Intel Xeon)."]}}